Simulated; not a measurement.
{"reaction": "[Ni(NH₃)₃(H₂O)₃]³⁺ + e⁻ ⇌ [Ni(NH₃)₃(H₂O)₃]²⁺", "what": "Reduction of Ni(III) with 3 × ammonia, at a net charge of +3, to Ni(II), with no proton", "ligand": {"name": "ammonia", "as_a_neutral_molecule": "NH₃", "SMILES_without_its_movable_protons,_and_with_its_donors_numbered": "[NH3:1]"}, "about": "An equilibrium in water at 25 °C and infinite dilution, of the sort that decides what wet etches, cleans and polishes dissolve and keep in solution. A complex here has one central atom, and is given in its lowest form found, with whatever number of bound waters that has. Ions and ligands are crossed to fill series, so many of these species would really precipitate, polymerise or react further, or form too slowly to be seen, and none of that is considered.", "series": ["Reduction of M(III) with 3 × ammonia, at a net charge of +3, to M(II), with no proton", "Reduction of Ni(III) with 3 × L, at a net charge of +3, to Ni(II), with no proton", "Reduction of Ni(III) with n × ammonia, at a net charge of +3, to Ni(II), with no proton", "Reduction of Ni(III) with 3 × ammonia, at a net charge of q, to Ni(II), with no proton"], "method": {"solvent": "There are two models of the water, both inside a continuum. The fuller one gives each solute 12 explicit outer waters, beyond any that are bound to its centre. The other has no outer waters. The continuum has no hydrogen bonds, and hydrates small or highly charged ions too weakly, so without outer waters a reaction that neutralises charge is often too favourable by many powers of ten.", "structures": "The learned potential OrbMol-v2, with a cheap continuum and corrections from DFT, searched the number of bound waters, the donors, the protons' places, the shape and the conformation. The lowest forms were then relaxed in B3LYP-D4 by PySCF, in C-PCM water with SMD's radii, with def2-SVP on H to F, def2-TZVP on heavier atoms (less the main groups' f functions), and diffuse functions on N, chalcogens and halogens. They were ranked by their free energy in ωB97M-V, the main method, less 8 kJ/mol for each bound water, which is our estimate of its gain from outer waters. The lowest was given outer waters, as were any close second and any likely form with one or two more bound waters, which may last only among outer ones. The lowest of those was then taken, by that method and the potential's vibrations, or by DFT's own where those were in doubt. It's used in every method. The model with no outer waters uses the form from which that cluster was begun, which needn't be its own lowest. Except under its clusters, a species is described below as it is with no outer waters.", "outer_waters": "The learned potential searched about 250 arrangements of the outer waters on that form, and B3LYP-D4 relaxed the whole of the likeliest cluster in which the solute keeps its protons and ligands. Its vibrations are from one-sided differences of DFT's forces, less the potential's estimate of their anharmonic error. A solute X has the chemical potential of X(H₂O)₁₂, less that of (H₂O)₁₂ at a twelfth of the liquid's concentration. One minimum so stands for the liquid's many arrangements. Bound waters may come off as it relaxes, which leaves more than 12 outer ones, and those further ones are subtracted at water's own chemical potential. The solute's conformation isn't searched again among the waters, so it may keep an inner hydrogen bond that they would really open. A free ligand, or an ion with only water's ligands, usually has the mean of two or three independent searches. Any CCSD(T) value with outer waters is ωB97M-V's, plus what CCSD(T) changes in the reaction without them, in which each proton is for this counted as H₃O⁺ less H₂O. There is none if a species has another form among the waters.", "free_energies": "All methods share the terms for nuclear motion: a rigid rotor with B3LYP-D4's unscaled harmonic vibrations, from differences of its forces, with Grimme's free-rotor entropy for modes under about 100 cm⁻¹. Small imaginary wavenumbers, which waters' nearly free turns often give, count as real. The terms include the spin's multiplicity and the symmetry number, which for a complex and its clusters is that of its donors on the nearest ideal polyhedron, halved if it's chiral and its ligand isn't. A linear complex has the whole molecule's, if that is larger. Other forms, conformers and orbital degeneracy aren't counted. Solutes are at 1 mol/L, and water is the pure liquid.", "energies": "Final energies are single points by PySCF, in the def2-TZVPD basis with density fitting, in SMD's continuum of water at 25 °C, with SMD18's radii for Br and I and at least 2 Å for each metal. Elements past Kr have def2's scalar-relativistic core potentials, and there is no other relativity, no spin–orbit coupling and no counterpoise correction. The second continuum is C-PCM, with 1.2 times the van der Waals radii (1.32 Å for H, and at least 2.4 Å for metals) and no surface tensions. The values in a vacuum are on the same structures. There most ions with two or more negative charges don't bind their last electrons, which only the basis holds in. Open shells are unrestricted. Several fillings of the centre's open shell were tried where its levels lie close. ", "water": "With outer waters, a water molecule's chemical potential is the step from (H₂O)₁₂ to (H₂O)₁₃, by the means of about 16 searches of each. Without them, it's that of one molecule in the continuum, at 55.34 mol/L.", "protons": "With outer waters, the proton's chemical potential is calculated, as the step from (H₂O)₁₂ to H⁺(H₂O)₁₂. Without them it isn't calculated: its hydration free energy is −1112.5 kJ/mol, which Tissandier and colleagues derived from measurements (as given by Kelly, Cramer and Truhlar, J. Phys. Chem. B 111, 408).", "electrons": "The electron is at the standard hydrogen electrode, with H₂ gas at 1 bar calculated in the same method.", "properties": "Charges, spins and Wiberg's bond orders are of ωB97M-V's orbitals in SMD, in intrinsic atomic orbitals that are built on the free atoms' Hartree–Fock orbitals. The frontier levels are that calculation's too, where the lowest empty one is often a diffuse state, and the dipole is about the centre of mass.", "tests": "Of 464 species that were searched again with twice the starts, 13 came out over 14 kJ/mol lower with outer waters, which is 2.5 powers of ten in a constant, and 13 as much higher. The largest fall was 25 kJ/mol. Of 925 searches of outer waters on ions that had several, 1 ended over 25 kJ/mol above their middle one, or the lower of two. Such a stray is left out, but wouldn't be noticed in a complex with a ligand, which nearly always has only one. In 189 reactions with no outer waters, ωB97M-V/def2-QZVPPD was 2.9 kJ/mol from the main method on average (4.2% of their free energies' mean size). In 189 reactions with no outer waters, ωB97M-V by Psi4 was 0.9 kJ/mol from the main method on average (1.3% of their free energies' mean size).", "runs": "The runs below include those on rival forms, whose warnings needn't apply to the forms that are used."}, "results": [{"model": "with 12 outer waters", "equation": "[Ni(NH₃)₃(H₂O)₃]³⁺ + e⁻ ⇌ [Ni(NH₃)₃(H₂O)₃]²⁺", "known_error": "Against 76 potentials that were measured, or follow from measured constants, ωB97M-V's values with 12 outer waters were 0.20 V off on average (34% of their mean size), with a mean error of +0.12. The other methods' average misses were: PBE0-D3(BJ) 0.19, r²SCAN-D4 0.31, CCSD(T) 0.08 (on 12). Between like-charged cases that differ only in the ion or the ligand, the 104 changes were off by 35% of their measured mean size, and 96% of the 83 of 0.2 V or more had the right sign. Within one oxidation state, the 46 changes were off by 14% of their measured mean size, and 100% of the 35 of 0.2 V or more had the right sign. The check of ωB97M-V, whose marks were 0.3 V, 50% and 85%, was passed. For the 11 with this case's charges, the mean error was +0.10, with a standard deviation of 0.11. For the 5 with this ligand, the mean error was +0.09, with a standard deviation of 0.03. Too few have this ion to give an error for those.", "scatter": "Independent searches of one solute's outer waters scatter by about 6 kJ/mol, which here is a standard deviation of about 0.08 in the value.", "standard potential against the hydrogen electrode, in V": {"ωB97M-V": 2.11, "PBE0-D3(BJ)": 2.1, "r²SCAN-D4": 1.51}, "agreement": "The 3 methods agree in sign, and span 0.60, or 28% of ωB97M-V's value. They share the structures and the model of the water, whose errors aren't in that spread."}, {"model": "with no outer waters", "equation": "[Ni(NH₃)₃(H₂O)₃]³⁺ + e⁻ ⇌ [Ni(NH₃)₃(H₂O)₃]²⁺", "known_error": "Against 76 potentials that were measured, or follow from measured constants, ωB97M-V's values with no outer waters were 0.47 V off on average (83% of their mean size), with a mean error of +0.43. The other methods' average misses were: PBE0-D3(BJ) 0.36, r²SCAN-D4 0.27, LC-ωPBE-D3(BJ) 0.44, CCSD(T) 0.29 (on 12). Between like-charged cases that differ only in the ion or the ligand, the 104 changes were off by 29% of their measured mean size, and 99% of the 83 of 0.2 V or more had the right sign. Within one oxidation state, the 46 changes were off by 18% of their measured mean size, and 100% of the 35 of 0.2 V or more had the right sign. The check of ωB97M-V, whose marks were 0.3 V, 50% and 85%, was missed. For the 11 with this case's charges, the mean error was +0.71, with a standard deviation of 0.29. For the 5 with this ligand, the mean error was +0.44, with a standard deviation of 0.12. Too few have this ion to give an error for those.", "standard potential against the hydrogen electrode, in V": {"ωB97M-V": 2.56, "PBE0-D3(BJ)": 2.29, "r²SCAN-D4": 1.74, "LC-ωPBE-D3(BJ)": 2.25}, "agreement": "The 4 methods agree in sign, and span 0.82, or 32% of ωB97M-V's value. They share the structures and the model of the water, whose errors aren't in that spread.", "in_another_continuum": {"ωB97M-V in C-PCM": 2.98}}], "free_energy's_parts_kJ_per_mol, with H₂ as the reductant": {"ωB97M-V energy in a vacuum": -161.0, "ωB97M-V SMD solvation": 1078.5, "the protons' cited hydration": -1112.5, "B3LYP-D4 nuclear motion, with spin and symmetry": -51.7, "total with no outer waters": -246.7, "ωB97M-V change to the model with outer waters": 43.2, "total with 12 outer waters": -203.5}, "species": [{"species": "[Ni(NH₃)₃(H₂O)₃]³⁺", "spin": "doublet", "spins_tried": ["doublet", "quartet"], "ωB97M-V_⟨S²⟩": 0.768, "coordination_number": 6, "shape": "octahedral", "opposite_each_other": ["H₂O and H₂O", "H₂O and NH₃", "NH₃ and NH₃"], "bonds_to_the_centre": [{"donor": "NH₃", "B3LYP-D4_lengths_Å": [1.931, 1.932, 1.936], "ωB97M-V_bond_orders": [0.42, 0.42, 0.47]}, {"donor": "H₂O", "B3LYP-D4_lengths_Å": [1.983, 2.147, 2.148], "ωB97M-V_bond_orders": [0.25, 0.18, 0.18]}], "ωB97M-V_charges_e": {"Ni": 1.5, "NH₃, on average": 0.36, "H₂O, on average": 0.14}, "ωB97M-V_spin_on_the_centre": 0.94, "most_positive_proton": {"on": "O", "ωB97M-V_charge_e": 0.453, "B3LYP-D4_bond_length_Å": 0.975}, "ωB97M-V_levels_eV": {"highest filled": -11.842, "lowest empty": -2.761}, "ωB97M-V_dipole_D": 3.39, "ωB97M-V_SMD_solvation_energy_kJ_per_mol": -1926.4, "B3LYP-D4_zero_point_energy_kJ_per_mol": 518.9, "symmetry_number": 2, "searched": {"relaxations by the learned potential": 352, "constitutions ranked by DFT": 12, "forms that DFT began to relax": 16}, "other_forms": [{"form": "[Ni(NH₃)₃(H₂O)₃]³⁺", "spin": "quartet", "shape": "octahedral", "donors": {"NH₃": 3, "H₂O": 3}, "free_energy_above_it_with_no_outer_waters_kJ_per_mol": {"ωB97M-V": 98.0, "PBE0-D3(BJ)": 89.2, "r²SCAN-D4": 109.0, "LC-ωPBE-D3(BJ)": 109.1}}], "B3LYP-D4_harmonic_wavenumbers_cm⁻¹": "78 108 119 124 133 161 166 178 196 215 242 259 266 279 289 310 311 430 495 515 533 608 660 689 734 756 777 782 790 820 835 838 864 1276 1288 1318 1560 1563 1567 1569 1574 1586 1587 1605 1633 3421 3422 3430 3536 3539 3542 3543 3545 3547 3700 3729 3734 3773 3804 3806", "B3LYP-D4_atoms_Å": "Ni 0.000 0.000 0.000; N 0.128 -0.407 1.885; H 1.103 -0.643 2.097; H -0.137 0.410 2.446; H -0.465 -1.199 2.155; N -1.918 0.169 0.209; H -2.331 -0.758 0.361; H -2.138 0.759 1.019; H -2.371 0.587 -0.610; N -0.149 0.392 -1.885; H -0.803 -0.249 -2.349; H -0.470 1.354 -2.042; H 0.769 0.285 -2.329; O 1.972 -0.174 -0.113; O -0.039 -2.081 -0.530; O 0.258 2.068 0.515; H 2.428 0.602 -0.486; H 2.250 -0.937 -0.652; H -0.867 -2.385 -0.941; H 0.137 -2.714 0.186; H -0.241 2.700 -0.031; H 1.180 2.376 0.485", "its_clusters_with_outer_waters": [{"hydrogen_bonds_given_to_the_outer_waters": 12, "hydrogen_bonds_taken_from_them": 2, "ωB97M-V_charge_on_them_e": 0.61, "B3LYP-D4_bonds_to_the_centre_Å": {"NH₃": [1.933, 1.934, 1.941], "H₂O": [1.954, 2.156, 2.171]}, "ωB97M-V_chemical_potential_less_that_with_no_outer_waters_kJ_per_mol": -35.5}], "the_first_cluster's_B3LYP-D4_atoms_Å": "Ni 0.000 0.000 0.000; N -0.147 -0.131 1.923; H 0.546 -0.818 2.253; H 0.043 0.781 2.354; H -1.081 -0.448 2.216; N -1.901 0.348 -0.082; H -2.401 -0.388 0.437; H -2.127 1.250 0.372; H -2.256 0.371 -1.041; N 0.120 0.086 -1.935; H -0.533 -0.588 -2.364; H -0.099 1.026 -2.276; H 1.071 -0.142 -2.238; O 1.924 -0.267 0.210; O -0.317 -2.120 -0.234; O 0.507 2.110 0.065; H 2.452 0.390 -0.333; H 2.226 -1.194 0.014; H -0.941 -2.269 -0.993; H -0.676 -2.614 0.548; H -0.128 2.665 -0.468; H 1.396 2.203 -0.362; O 1.505 -2.550 2.667; H 2.065 -2.846 3.400; H 1.991 -2.777 1.846; O 2.290 -2.883 -0.020; H 1.356 -2.907 -0.327; H 2.814 -3.399 -0.651; O -1.801 -2.116 -2.444; H -1.724 -2.858 -3.094; H -2.750 -1.943 -2.347; O -1.420 3.512 -1.162; H -1.240 4.453 -1.309; H -1.972 3.475 -0.347; O 2.921 1.762 -1.098; H 3.790 2.179 -0.881; H 2.859 1.693 -2.082; O -0.146 2.883 2.609; H 0.274 3.640 3.042; H 0.289 2.793 1.730; O -2.839 -1.409 2.079; H -3.464 -1.375 2.817; H -2.324 -2.239 2.193; O -1.568 -4.167 -4.234; H -0.945 -3.981 -4.954; H -1.235 -4.984 -3.829; O 2.616 1.517 -3.810; H 1.737 1.840 -4.064; H 2.621 0.587 -4.087; O -2.538 2.884 1.257; H -1.793 2.988 1.895; H -3.349 3.100 1.740; O 5.336 2.901 -0.495; H 5.847 2.379 0.144; H 5.262 3.779 -0.087; O -0.992 -3.428 2.049; H -1.077 -4.393 2.016; H -0.096 -3.236 2.423"}, {"species": "[Ni(NH₃)₃(H₂O)₃]²⁺", "spin": "triplet", "spins_tried": ["triplet", "singlet"], "ωB97M-V_⟨S²⟩": 2.004, "coordination_number": 6, "shape": "octahedral", "opposite_each_other": ["H₂O and NH₃", "H₂O and NH₃", "H₂O and NH₃"], "bonds_to_the_centre": [{"donor": "NH₃", "B3LYP-D4_lengths_Å": [2.091, 2.091, 2.091], "ωB97M-V_bond_orders": [0.23, 0.23, 0.23]}, {"donor": "H₂O", "B3LYP-D4_lengths_Å": [2.162, 2.163, 2.163], "ωB97M-V_bond_orders": [0.13, 0.13, 0.13]}], "ωB97M-V_charges_e": {"Ni": 1.35, "NH₃, on average": 0.14, "H₂O, on average": 0.08}, "ωB97M-V_spin_on_the_centre": 1.74, "most_positive_proton": {"on": "O", "ωB97M-V_charge_e": 0.429, "B3LYP-D4_bond_length_Å": 0.971}, "ωB97M-V_levels_eV": {"highest filled": -10.092, "lowest empty": 0.533}, "ωB97M-V_dipole_D": 4.04, "ωB97M-V_SMD_solvation_energy_kJ_per_mol": -847.9, "B3LYP-D4_zero_point_energy_kJ_per_mol": 493.9, "symmetry_number": 3, "searched": {"relaxations by the learned potential": 704, "constitutions ranked by DFT": 20, "forms that DFT began to relax": 17}, "other_forms": [{"form": "[Ni(NH₃)₃(H₂O)₂]²⁺", "spin": "triplet", "shape": "square pyramidal", "donors": {"NH₃": 3, "H₂O": 2}, "free_energy_above_it_with_no_outer_waters_kJ_per_mol": {"ωB97M-V": 22.2, "PBE0-D3(BJ)": 17.6, "r²SCAN-D4": 24.4, "LC-ωPBE-D3(BJ)": 15.8}}], "B3LYP-D4_harmonic_wavenumbers_cm⁻¹": "38 73 78 83 100 110 116 127 148 150 156 166 174 175 176 238 240 304 359 360 383 423 425 433 530 533 535 565 577 581 602 603 615 1200 1202 1207 1578 1582 1584 1588 1589 1590 1592 1593 1594 3451 3451 3453 3563 3563 3563 3566 3566 3566 3754 3755 3756 3829 3830 3830", "B3LYP-D4_atoms_Å": "Ni 0.000 0.000 0.000; N 1.260 0.185 1.658; H 1.663 1.123 1.726; H 2.046 -0.469 1.623; H 0.775 0.012 2.542; N 1.572 0.161 -1.370; H 1.291 -0.127 -2.311; H 1.924 1.119 -1.452; H 2.372 -0.422 -1.112; N 0.058 -2.090 0.025; H 1.015 -2.453 0.043; H -0.395 -2.504 -0.793; H -0.416 -2.473 0.846; O -1.726 0.045 1.303; O -0.315 2.137 -0.101; O -1.480 -0.056 -1.576; H -1.652 -0.515 2.092; H -2.524 -0.267 0.847; H -0.818 2.462 0.663; H 0.495 2.672 -0.114; H -1.292 -0.683 -2.293; H -1.561 0.808 -2.011", "its_clusters_with_outer_waters": [{"hydrogen_bonds_given_to_the_outer_waters": 7, "hydrogen_bonds_taken_from_them": 3, "ωB97M-V_charge_on_them_e": 0.25, "B3LYP-D4_bonds_to_the_centre_Å": {"NH₃": [2.1, 2.101, 2.108], "H₂O": [2.152, 2.157, 2.166]}, "ωB97M-V_chemical_potential_less_that_with_no_outer_waters_kJ_per_mol": 0.6}], "the_first_cluster's_B3LYP-D4_atoms_Å": "Ni 0.000 0.000 0.000; N 1.415 0.424 1.493; H 1.771 1.379 1.410; H 2.227 -0.196 1.452; H 1.019 0.339 2.432; N 1.363 0.275 -1.574; H 1.608 -0.607 -2.028; H 0.977 0.880 -2.302; H 2.237 0.708 -1.270; N 0.384 -2.069 0.128; H 1.377 -2.282 0.013; H -0.117 -2.606 -0.584; H 0.105 -2.454 1.033; O -1.619 -0.177 1.429; O -0.490 2.099 -0.074; O -1.542 -0.446 -1.433; H -1.367 -0.013 2.373; H -2.025 -1.063 1.363; H -0.706 2.453 0.826; H 0.288 2.635 -0.386; H -1.233 -0.996 -2.199; H -1.992 0.354 -1.781; O -3.908 1.213 0.665; H -3.660 1.565 -0.219; H -3.086 0.760 0.969; O 1.614 3.560 -0.886; H 2.470 3.095 -0.702; H 1.606 3.706 -1.844; O 4.881 0.749 -2.393; H 5.521 0.070 -2.123; H 4.150 0.249 -2.789; O -1.077 3.045 2.435; H -2.048 3.265 2.441; H -0.616 3.863 2.674; O -3.762 3.352 2.367; H -3.913 2.613 1.723; H -4.084 4.150 1.921; O -5.424 -1.073 0.298; H -5.931 -1.244 1.106; H -4.973 -0.208 0.454; O -1.994 -4.182 -1.710; H -2.395 -3.612 -1.009; H -1.419 -4.802 -1.236; O -0.684 -2.280 -3.206; H -1.055 -2.285 -4.101; H -1.130 -3.030 -2.736; O -2.659 2.035 -1.678; H -1.849 2.273 -1.162; H -2.772 2.715 -2.359; O -0.750 0.712 3.816; H -1.320 0.662 4.598; H -0.854 1.631 3.467; O -2.930 -2.295 0.064; H -3.870 -2.019 0.163; H -2.539 -1.606 -0.523; O 3.986 2.324 -0.311; H 3.953 1.772 0.485; H 4.317 1.728 -1.025"}], "run_times": ["a search by a learned potential (OrbMol-v2, with a cheap continuum), with single points and forces by B3LYP-D4 in C-PCM water in PySCF, 4 runs (22 to 25 atoms): 236 to 540 s each on 8 vCPUs (AMD EPYC, Intel Xeon).", "relaxation of the likeliest forms by B3LYP-D4 in C-PCM water, in PySCF, 4 runs (22 to 25 atoms): 567 to 2,413 s each on 8 vCPUs (AMD EPYC, Intel Xeon).", "a search by a learned potential (OrbMol-v2, with a cheap continuum), with single points by B3LYP-D4 in C-PCM water in PySCF, 3 runs (3 to 22 atoms): 18 to 365 s each on 8 vCPUs (AMD EPYC).", "relaxation of the likeliest forms by B3LYP-D4 in C-PCM water, in PySCF, 2 runs (3 to 16 atoms): 17 to 138 s each on 4 vCPUs (AMD EPYC, Intel Xeon).", "vibrations by B3LYP-D4 in C-PCM water, in PySCF, 2 runs (2 to 3 atoms): 5 to 7 s each on 4 vCPUs (AMD EPYC).", "def2-TZVPD single points in PySCF, in four functionals in SMD water, and in ωB97M-V also in C-PCM and a vacuum, 14 runs (2 to 25 atoms): 5 to 1,152 s each on 4 vCPUs (AMD EPYC, Intel Xeon).", "vibrations by B3LYP-D4 in C-PCM water, in PySCF, 4 runs (19 to 22 atoms): 294 to 580 s each on 16 vCPUs (AMD EPYC, Intel Xeon).", "a search of outer waters by a learned potential (OrbMol-v2, with a cheap continuum), 2 runs (58 atoms): 650 to 668 s each on 32 vCPUs (Intel Xeon).", "relaxation with outer waters by B3LYP-D4 in C-PCM water, in PySCF, 2 runs (58 atoms): 1,678 to 2,915 s each on 16 vCPUs (AMD EPYC).", "vibrations with outer waters by B3LYP-D4 in C-PCM water, in PySCF, 6 runs (58 atoms): 2,254 to 3,202 s each on 32 vCPUs (AMD EPYC, Intel Xeon).", "def2-TZVPD single points in PySCF, in three functionals in SMD water, 2 runs (58 atoms): 1,849 to 2,200 s each on 16 vCPUs (AMD EPYC).", "relaxation by B3LYP-D4 in C-PCM water, in PySCF (2 atoms): 17 s on 4 vCPUs (AMD EPYC)."]}